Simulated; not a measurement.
{"formula": "CuCr2PuO8", "space_group": "Cmmm", "property": "Bader charges", "method": {"name": "r²SCAN+U (U = 1 eV on Cr and 1 eV on Pu), with Bader's analysis of the density", "program": "our DFT code", "known_error": "In our tests on over 100 crystals, our DFT code's and VASP's mean charges of an element differed by 0.01 e in the median, and by about 0.3 e at most, in perchlorates, where our DFT code's match a calculation with all the electrons."}, "notes": ["Sites are numbered by element in the order of the structure's list, and are given only where an element's atoms differ by 0.05 e or more.", "A Bader charge is not an oxidation state: in a salt it's usually smaller, and in an alloy it also counts how the atoms share the space.", "Our own script averages the atoms' charges, and gives any maximum of the density on a bond between two like atoms of a non-metal or metalloid to those atoms.", "Electrons between the atoms, as in an electride, count as an atom's unless the density has a maximum there.", "The values leave out spin–orbit coupling.", "The remaining notes are on the crystal's structure and ground state.", "r²SCAN binds monovalent Cu in oxides too weakly against divalent Cu and the metal, by about 0.1 eV for each Cu atom in our test against measurement. So it makes Cu₂O unstable against CuO and Cu, though the real one is stable.", "r²SCAN+U can choose the wrong magnetic order, or give one to a crystal that really has none."], "caution": "The crystal's structure or ground state is in some doubt; see the notes after the results.", "structure": {"cell": {"a": 6.543, "b": 6.673, "c": 5.978}, "sites": [["Cu", "2a", 0, 0, 0], ["Cr", "4l", 0, 0.5, 0.238], ["Pu", "2d", 0, 0, 0.5], ["O", "4i", 0, 0.3176, 0], ["O", "4j", 0, 0.3173, 0.5], ["O", "8o", 0.2055, 0, 0.242]], "relaxed_in": "r²SCAN+U (U = 1 eV on Cr and 1 eV on Pu)", "starting_structure": "a calculated one from the Alexandria database"}, "values": {"mean_charges_e": {"Cu": 1.38, "Cr": 2.04, "Pu": 2.68, "O": -1.02}, "charges_of_unlike_sites_e": {"O1": -0.95, "O2": -1.1, "O3": -1.01}, "mean_basin_volumes_Å3": {"Cu": 8.1, "Cr": 7.1, "Pu": 13.7, "O": 11.8}}, "ground_state": {"method": "r²SCAN+U", "program": "our DFT code", "energy_above_hull_meV_per_atom": 147, "magnetic_order": "ferrimagnetic"}, "notes_on_the_results": {"notes": ["The remaining notes are on the crystal's structure and ground state.", "The ground state's moments on plutonium are the spins alone, without the orbital moments that spin–orbit coupling brings. The real moments on plutonium, and their order, may be quite different, or they may vanish.", "The crystal comes out as a metal with its U, which suits insulators: a U favours moments, and an order of charges or orbitals that would open a gap can be missed."]}, "run_times": {"this_property": ["Our DFT code, r²SCAN+U single point with Bader charges (12 atoms, 720 k-points, spin-polarised): 65 s on 16 vCPUs (Intel Xeon)."]}}